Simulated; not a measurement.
{"formula": "C9H10N2S", "space_group": "P-1", "property": "refractive index and optical absorption", "method": {"name": "r²SCAN+rVV10 by independent particles, moved to HSE06's gap, without excitons, local fields, phonons or spin–orbit coupling", "program": "dft", "known_error": "In our tests on three crystals of molecules or rare-gas atoms the refractive index was 6 to 9% too high, partly because their relaxed cells are denser than the measured ones."}, "notes": ["Local fields, which are strong in a molecule or a molecular ion, would lower the index most along its bonds, and can halve the birefringence.", "The onsets rest on HSE06's gap, which is too narrow in such crystals, and leave out excitons, which lower a real edge and so take back much of that error, or reverse it. In our two tests, that gap lay 0.3 and 0.4 eV above the measured edge of absorption.", "Coordinates of k are in the reciprocal axes of the conventional cell.", "The remaining notes are on the crystal's structure and ground state.", "In a crystal of molecules, the gap in r²SCAN+rVV10 was typically 35 to 45% narrower than by G₀W₀ in our tests."], "values": {"refractive_index_at_long_wavelengths": 1.85, "electronic_permittivity": 3.44, "refractive_index_at_589_nm": 1.92, "refractive_index_at_589_nm_by_polarisation": {"at 9° from b": 1.63, "at 28° from a": 1.95, "at 27° from c": 2.14}, "birefringence_at_long_wavelengths": 0.421, "birefringence_at_589_nm": 0.504, "abbe_number": 17, "onset_of_direct_absorption_at_1_per_μm_eV": 3.6, "onset_above_band_gap_eV": 0.1, "onset_of_direct_absorption_at_10_per_μm_eV": 4.08, "direct_absorption_at_589_nm_per_μm": 0, "efficiency_of_an_ideal_solar_cell_0.5_μm_thick_by_direct_absorption_percent": 0.9}, "structure": {"cell": {"a": 6.698, "b": 6.986, "c": 9.426, "alpha": 89.45, "beta": 86.11, "gamma": 65.29}, "sites": [["C", "2i", 0.0052, 0.2544, 0.1767], ["C", "2i", 0.0062, 0.7426, 0.5577], ["C", "2i", 0.0754, 0.7765, 0.3204], ["C", "2i", 0.1364, 0.1901, 0.7102], ["C", "2i", 0.1697, 0.6839, 0.9289], ["C", "2i", 0.2089, 0.2295, 0.4614], ["C", "2i", 0.2801, 0.194, 0.5977], ["C", "2i", 0.3388, 0.6279, 0.6938], ["C", "2i", 0.3837, 0.5479, 0.8437], ["H", "2i", 0.1279, 0.6053, 0.019], ["H", "2i", 0.194, 0.7789, 0.2367], ["H", "2i", 0.1734, 0.8293, 0.9697], ["H", "2i", 0.1873, 0.1623, 0.8183], ["H", "2i", 0.3146, 0.2352, 0.3715], ["H", "2i", 0.38, 0.7618, 0.6732], ["H", "2i", 0.4218, 0.5096, 0.6103], ["H", "2i", 0.4133, 0.3817, 0.8491], ["H", "2i", 0.4475, 0.1692, 0.6156], ["H", "2i", 0.4739, 0.4343, 0.1202], ["N", "2i", 0.0969, 0.7038, 0.6913], ["N", "2i", 0.1468, 0.7439, 0.451], ["S", "2i", 0.2726, 0.1434, 0.1252]], "relaxed_in": "r²SCAN+rVV10", "starting_structure": "a measured one from the Crystallography Open Database"}, "ground_state": {"method": "r²SCAN+rVV10", "program": "dft", "energy_above_hull_meV_per_atom": 184, "magnetic_order": "none"}, "notes_on_the_results": {"notes": ["Every transition is moved up by 0.90 eV, which makes the least direct gap 3.54 eV, as in HSE06. The band gap in HSE06 is 3.50 eV, and without phonons nothing is absorbed between the two.", "The transition across r²SCAN+rVV10's least direct gap, at a point near k = (0.53, 0.15, 0.25), is weak: its Kane energy 2|p|²/m is 0.04 eV, as a mean over polarisations. The first transition at that point whose mean Kane energy is 1 eV or more lies 0.62 eV higher.", "Some polarisation reaches 1 per μm at 3.55 eV, and at 4.08 eV all of them do, a spread of 0.53 eV. The first polarisation lies at 32° from c and the last at 18° from b, 75° apart.", "Up to 11 eV, the mean ε₂, smoothed by 0.1 eV, has 6 peaks, of which the lowest in energy and the most prominent are 4.9 at 4.3 eV, 2.8 at 5.5 eV, 3.4 at 6.0 eV and 3.5 at 6.7 eV.", "The remaining notes are on the crystal's structure and ground state.", "Its volume ends 8% smaller than in the measured structure from which it began. The calculation leaves out thermal and zero-point expansion."]}, "run_times": {"this_property": ["HSE06 single point with band energies (44 atoms, 24 k-points, bands at 5 k-points): 26 s on 16 vCPUs (AMD EPYC).", "r²SCAN+rVV10 single point with independent-particle optics (44 atoms, 48 k-points, 163 bands, k·p interpolation between the k-points): 24 s on 16 vCPUs (AMD EPYC).", "r²SCAN+rVV10 single point with independent-particle optics (44 atoms, 48 k-points, 1 k-point for the optics, 61 empty bands): 21 s on 16 vCPUs (AMD EPYC).", "Together these used 19 vCPU-minutes."]}}